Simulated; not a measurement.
{"title": "A matched pair for the selective deposition of HfO₂: Hf(NO₃)₄, with no inhibitor, on Pt(111) and on SiO₂", "precursor": "Hf(NO₃)₄ [tetrakis(nitrato)hafnium]", "series": ["Selective deposition: Hf(NO₃)₄ [tetrakis(nitrato)hafnium], with no inhibitor, on two surfaces. The first is each member in turn, and the second is amorphous SiO₂ with 4.1 OH per nm²", "Selective deposition: each precursor, with no inhibitor, on two surfaces. The first is bare Pt(111), and the second is amorphous SiO₂ with 4.1 OH per nm²"], "method": "Plane-wave PAW DFT, on periodic slabs. Learned potentials quenched any glass and proposed the poses and paths, and r²SCAN+rVV10 refined the lowest, so it gives the structures, bond lengths and charges. The other functionals' energies are single points on those structures, with hybrids only where the slab has a gap. A lower pose or path may exist, and only a few sorts of first reaction were searched.", "known_errors": "Such calculations failed our test of whether they predict a measured selectivity. A kinetic rule, which we fixed beforehand, turned their energies into a call of growth on one surface, on the other, or with no selectivity. It was right for 22 of 50 published cases (44%), where always saying “no selectivity” is right for 25. Of the 25 selective cases it got 6 and had 3 backwards, and it called 9 of the other 25 selective. Where all the functionals agreed it was right for 19 of 38. On 24 further cases it got 11, as does that same guess. This tests the slabs, the energies and that rule together, and says nothing of any one energy's accuracy. The simpler comparisons of rates that are given here weren't tested themselves, and neither they nor the methods' agreement should be read as a forecast of whether or where a film grows. Each surface is one small, ideal patch, which is taken to stay as it is. A rate is that of the most reactive site that was found, however scarce, so a face with few such sites can seem as reactive as one with many. Steps, grain boundaries, dirt, later reactions, the precursor's decomposition in the gas and the growth of nuclei are left out, so a ratio of first steps' rates isn't a film's selectivity. This method's transition states missed our check against measurements: r²SCAN+rVV10 put 18 of 19, mostly of small molecules on silicon and metals, lower against the gas than experiments do, and was off by 0.38 eV on average (76% of their mean size, or 3.7 decades in a rate at 250 °C), and rev-vdW-DF2 by 0.30 eV (59%). A second check judged r²SCAN+rVV10's mean errors by pass marks that we fixed beforehand. Its measurements are mostly of small molecules, and its desorptions mostly of weakly bound ones, near 200 K. The 55 free-energy barriers to desorption from metals were 22% off, mostly too high, which passes, but is no better than guessing one value for all (rev-vdW-DF2 was 30% off, mostly too low, and misses). Without Au and Ag r²SCAN+rVV10's error is 32%, which would miss. The 31 on bare oxides and graphite were 18% off, which passes (rev-vdW-DF2 was 29% off, and misses). The 20 prefactors of desorption were 1.5 decades off, mostly too high, which only just passes, but is no better than guessing one value for all. The 16 free-energy barriers to a first reaction on metals were 26% off, mostly too low, which misses (rev-vdW-DF2 was 26% off, mostly too low, and misses). The 14 free-energy barriers to a layer's decomposition on metals were 51% off, mostly too high, which misses, and is no better than guessing one value for all (rev-vdW-DF2 was 50% off, and misses). The worst was four times too high, in a perfect layer that left its fragments no free site, and 3 more layers gave no value. The 10 chances that a precursor reacts at a collision were 4.2 decades off, too high in 8, which misses, and is no better than guessing one value for all (rev-vdW-DF2 was 4.0 decades off, too high in 8, and misses). About half of those references are our estimates from the dose that saturates a face, whereas the calculation is for its best site. The 12 chances that H₂ or CH₄ reacts at a collision with a metal were 1.6 decades off, too high in 12, which passes (rev-vdW-DF2 was 1.0 decades off, too high in 10, and passes). The 43 full layers' densities were 27% off, which misses. On metals the outcome was right for 42 of 43 molecules that react on heating, and 18 of 27 that leave whole, which misses. Another 5 of its slowest cases hadn't ended. No rate was checked for a precursor of Mo, Ru or Hf, on a native oxide, or for any precursor on a layer. The SiO₂ slab isn't in its lowest form. The values here count from the slab as it was prepared, unless they say otherwise.", "definitions": "Energies are electronic ones, in eV, with no zero-point term. A binding energy, a top and a reaction energy count from the surface and the molecule apart, and are negative where they lie lower. A reaction's top is its highest saddle, or what stands in for one, and its products may lie higher still. Its barrier is that top above the whole molecule's bound state, as it's given. No barrier was searched between that state and the gas or a path's start, so the desorption barrier is taken as the binding's size. A reaction's values are those of the site where its path was followed, and its product may lie lower at another. A table of the fastest reaction's rates takes each method's own fastest at each temperature. A star marks what is bound to the surface, and ·H a molecule or ligand that has taken up a hydrogen.", "rates": {"about": "Rates are by transition-state theory, from each named method's energies on r²SCAN+rVV10's structures, with a value for each temperature. The spread is the range of the methods' logarithms. rev-vdW-DF2 and optB88-vdW are close kin, so their agreement shows little. Gases are ideal, with their translation, rigid rotation, symmetry number and spin. Calculated vibrations are r²SCAN+rVV10's harmonic ones, of the whole molecule and of the surface's light atoms that it engages. A small imaginary one counts as real, and any under 50 cm⁻¹ is raised to that. Every site is taken to cover 0.2 nm², to match the calculated one, to ignore its neighbours and to trap each molecule that strikes it while it's empty. Desorption follows from that by detailed balance. “At once” marks a constant over kT/h, about 10¹³ s⁻¹, where this theory fails and no spread is given. A reaction's rate is how fast an unreacted site is converted for good, if that were its only reaction. A product can fall back until its by-product leaves, or until a further step uses it up, which is assumed to take a second. Only the time that a site spends unreacted is counted, so a rate can exceed that step's. The rate includes the wait for a molecule, so it can't exceed the collisions, and methods that all reach that limit may still differ on the barrier. Tunnelling, other conformers and a weakly bound molecule's free gliding are left out, so the spread isn't the whole error. These are single steps on an ideal face, and not rates of growth.", "celsius": [150, 250, 350], "pressures_Pa": {"precursor": 10}}, "surfaces": {"Pt(111)": {"is": "bare Pt(111)", "work_function_eV": {"r²SCAN+rVV10": 5.82}}, "SiO₂": {"is": "amorphous SiO₂ with 4.1 OH per nm²", "note": "This is one patch of 1.5 nm² of one glass, whose sites differ from each other and from other patches'. It has strained small rings, and hollows about 5 Å deep.", "slab's_band_edges_from_the_vacuum_eV": {"r²SCAN+rVV10": {"highest_filled": -8.15, "lowest_empty": -1.93}, "HSE06-D3(BJ)": {"highest_filled": -9.09, "lowest_empty": -1.75}}}}, "precursor_on_the_clean_surfaces": {"Pt(111)": {"cell": "1.07 nm², 64 atoms before the gas, 3×3 k-points and 570 eV", "doubts": ["Some of these results are doubtful; see the notes after them."], "whole_molecule": {"held_by": "1 bond between its Hf and the face's Pt and 2 bonds between its O and the face's Pt", "shortest_distances_Å": {"its Hf to the face's Pt": 2.8, "its O to the face's Pt": 2.33}, "its_most_stretched_bond": "Hf–O, by 7%", "bader_charge_of_the_bound_molecule_e": -0.21, "binding_energy_eV": {"r²SCAN+rVV10": -1.22, "rev-vdW-DF2": -0.62, "optB88-vdW": -0.86, "spread": "0.60 eV (49%)"}, "vibrations": "calculated", "desorption": {"log10_prefactor_per_second_at_250_C": 18.9, "log10_rate_constant_per_second": {"r²SCAN+rVV10": [5.4, 8.0, 9.8], "rev-vdW-DF2": [12.6, "at once", "at once"], "optB88-vdW": [9.7, 11.5, 12.6], "spread": [7.2, null, null]}}}, "fastest_reaction_by_r²SCAN+rVV10_at_250_C": {"equation": "Hf(NO₃)₄ → HfN₄O₁₂*, with new covalent bonds", "doubts": ["Some of these results are doubtful; see the notes after them."], "sort": "a reaction in which its N–O bond parts", "lengths_at_its_top_Å": {"N–O, parting": 1.39}, "bader_charge_of_the_gas's_atoms_at_its_end_e": -0.98, "barrier_eV": {"r²SCAN+rVV10": 0.76, "rev-vdW-DF2": 0.62, "optB88-vdW": 0.63, "spread": "0.14 eV (18%)"}, "top_eV": {"r²SCAN+rVV10": -0.46, "rev-vdW-DF2": 0.0, "optB88-vdW": -0.24, "spread": "0.46 eV (100%)"}, "reaction_energy_eV": {"r²SCAN+rVV10": -2.43, "rev-vdW-DF2": -1.69, "optB88-vdW": -1.95, "spread": "0.74 eV (30%)"}, "vibrations": "calculated", "log10_prefactor_per_second_at_250_C": 13.7, "notes_on_the_results": {"doubts": ["Its reaction energy is that of a lower form of the product, to which no way was calculated."]}}, "log10_rate_of_the_fastest_reaction_per_site_per_second": {"r²SCAN+rVV10": [3.7, 2.8, 2.2], "rev-vdW-DF2": [-1.5, -1.5, -1.6], "optB88-vdW": [1.2, 0.7, 0.4], "spread": [5.2, 4.3, 3.8]}, "other_reactions": [{"equation": "Hf(NO₃)₄ → Hf(NO₃)₃* + NO₃*", "r²SCAN+rVV10": {"top_eV": -0.77, "reaction_energy_eV": -1.1}, "notes_on_the_results": {"doubts": ["At 250 °C its product mostly falls back."]}}, {"equation": "Hf(NO₃)₄ → HfN₄O₁₂*, with its ring open", "doubts": ["Some of these results are doubtful; see the notes after them."], "r²SCAN+rVV10": {"top_eV": -0.46, "reaction_energy_eV": -2.43}, "notes_on_the_results": {"doubts": ["Its reaction energy is that of a lower form of the product, to which no way was calculated."]}}], "notes_on_the_results": {"doubts": ["The program warned of the electronic state or energy of the bound molecule (unconfirmed nonmagnetic state)."]}}, "SiO₂": {"cell": "1.45 nm², 101 atoms before the gas, 1×1 k-points and 540 eV", "whole_molecule": {"held_by": "1 bond between its Hf and the face's O and 2 hydrogen bonds between its O and the face's H", "shortest_distances_Å": {"its Hf to the face's O": 2.3, "its O to the face's H": 1.88}, "its_most_stretched_bond": "Hf–O, by 8%", "bader_charge_of_the_bound_molecule_e": -0.08, "binding_energy_eV": {"r²SCAN+rVV10": -1.58, "rev-vdW-DF2": -1.32, "optB88-vdW": -1.7, "HSE06-D3(BJ)": -1.44, "ωB97M-V": -1.6, "spread": "0.38 eV (24%)"}, "vibrations": "calculated", "desorption": {"log10_prefactor_per_second_at_250_C": 20.7, "log10_rate_constant_per_second": {"r²SCAN+rVV10": [3.1, 6.4, 8.7], "rev-vdW-DF2": [6.2, 9.0, 10.8], "optB88-vdW": [1.6, 5.3, 7.7], "HSE06-D3(BJ)": [4.7, 7.8, 9.8], "ωB97M-V": [2.8, 6.3, 8.6], "spread": [4.6, 3.7, 3.1]}}}, "fastest_reaction_by_r²SCAN+rVV10_at_250_C": {"equation": "O–H* + Hf(NO₃)₄ → O–Hf(NO₃)₃* + HNO₃", "sort": "exchange of its NO₃ with the face's O–H", "lengths_at_its_top_Å": {"O–H, parting": 0.97, "H–O, forming": 2.13, "Hf–O, forming": 2.3}, "barrier_eV": {"r²SCAN+rVV10": 1.09, "rev-vdW-DF2": 1.07, "optB88-vdW": 1.18, "HSE06-D3(BJ)": 1.09, "ωB97M-V": 1.05, "spread": "0.13 eV (12%)"}, "top_eV": {"r²SCAN+rVV10": -0.49, "rev-vdW-DF2": -0.25, "optB88-vdW": -0.52, "HSE06-D3(BJ)": -0.35, "ωB97M-V": -0.55, "spread": "0.30 eV (61%)"}, "reaction_energy_with_the_by_product_in_the_gas_eV": {"r²SCAN+rVV10": -0.33, "rev-vdW-DF2": -0.19, "optB88-vdW": -0.35, "HSE06-D3(BJ)": -0.32, "ωB97M-V": -0.33, "spread": "0.16 eV (48%)"}, "the_same_with_the_product_settled_to_a_lower_form_which_the_rates_do_not_use_eV": {"r²SCAN+rVV10": -0.5, "rev-vdW-DF2": -0.39, "optB88-vdW": -0.57, "HSE06-D3(BJ)": -0.51, "ωB97M-V": -0.5, "spread": "0.18 eV (36%)"}, "desorption_barrier_of_the_by_product_eV": {"r²SCAN+rVV10": 0.69, "rev-vdW-DF2": 0.54, "optB88-vdW": 0.64, "HSE06-D3(BJ)": 0.54, "ωB97M-V": 0.65, "spread": "0.15 eV (22%)"}, "vibrations": "calculated", "log10_prefactor_per_second_at_250_C": 14.6}, "log10_rate_of_the_fastest_reaction_per_site_per_second": {"r²SCAN+rVV10": [1.3, 1.4, 0.9], "rev-vdW-DF2": [-0.6, -0.9, -1.2], "optB88-vdW": [0.1, 1.6, 1.0], "HSE06-D3(BJ)": [0.6, 0.1, -0.3], "ωB97M-V": [1.8, 2.0, 1.3], "spread": [2.4, 2.9, 2.5]}}}, "comparison": {"about": "These are calculated steps on ideal slabs, and no forecast of whether or where a film grows, even where the methods agree. A rule that we built on such steps called 22 of 50 published cases of selective deposition rightly (44%), where always saying “no selectivity” gets 25. What follows comes from the same states as the rates above. The precursor's uptake is how often an empty site gains it for at least a second. Where the bound molecule stays that long, every collision is assumed to count, less any that a calculated saddle before that state turns back. Otherwise it's the collisions times the chance of its likeliest reaction that leaves its central atom there. It has a range where a product can fall back or carry that atom off, or where the whole molecule, if it ignored its neighbours, would fill most sites but leaves within a second, as the further step that uses that state up takes a second or no time. Where r²SCAN+rVV10 has a by-product leave within that second, its calculated exit is the further step, and gives no range.", "log10_of_the_precursor's_uptake_on_Pt(111)_over_that_on_SiO₂": {"r²SCAN+rVV10": ["-0.4 to 1.4", "1.4 to 2.4", 1.4], "rev-vdW-DF2": [-0.9, -0.6, -0.4], "optB88-vdW": ["-2.9 to -1.4", -0.9, -0.7], "spread": [2.8, 3.3, 2.1]}, "at_250_C": "By r²SCAN+rVV10, on Pt(111) the precursor is taken up by reacting (Hf(NO₃)₄ → HfN₄O₁₂*, with new covalent bonds), at about 10^3 s⁻¹, or at about 10^4 s⁻¹ if the product of another path (Hf(NO₃)₄ → Hf(NO₃)₃* + NO₃*), which can fall back, is used up at once. On SiO₂ the precursor is taken up by reacting (O–H* + Hf(NO₃)₄ → O–Hf(NO₃)₃* + HNO₃), at about 10^1 s⁻¹. Its calculated uptake is at least tenfold faster on Pt(111) by r²SCAN+rVV10, but within tenfold on the two by rev-vdW-DF2 and optB88-vdW. It's over 1 s⁻¹ on both by r²SCAN+rVV10 and optB88-vdW."}, "run_times": {"about": "Measured hours of all the calculations that this pair draws on, most of which other records share. A card is a GPU.", "programs": ["dft", "dft", "PET-MAD-S 1.6.0", "simple-dftd3 1.7"], "r²SCAN+rVV10": {"core_hours": 1946.14, "card_hours": 0.17}, "rev-vdW-DF2": {"core_hours": 58.6}, "optB88-vdW": {"core_hours": 67.27}, "HSE06-D3(BJ)": {"core_hours": 1.03, "card_hours": 0.04}, "ωB97M-V": {"core_hours": 9.36, "card_hours": 0.1}, "searches, and other runs": {"core_hours": 159.83, "card_hours": 0.09}}}